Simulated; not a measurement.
{"formula": "BaPb4S5", "space_group": "Immm", "property": "spin–orbit splittings at the band edges", "method": {"name": "r²SCAN with spin–orbit coupling", "program": "dft", "known_error": "In our tests on 11 semiconductors with no atom heavier than tellurium, r²SCAN's split-off energies were typically 5% under the measured ones (in Carrier and Wei, arXiv:cond-mat/0403409), while its gaps are usually too narrow, and its spin splittings have had only one test against measurement (Sakano et al., arXiv:1205.3005)."}, "notes": ["The bands, and so the gap, were made self-consistent with spin–orbit coupling, with no atom moved.", "The crystal has an inversion, which with time reversal keeps every level twofold, so no band's spins are split.", "Coordinates of k are in the reciprocal axes of the conventional cell.", "The remaining notes are on the crystal's structure and ground state.", "Without spin–orbit coupling, the gap in r²SCAN+rVV10 of a compound of Pb, Bi or Po can be far wider than the real one, as it is in PbTe and Bi₂Te₃.", "With spin–orbit coupling a gap in r²SCAN+rVV10 is usually too narrow, so it needn't be nearer the real one than the gap without."], "structure": {"cell": {"a": 4.258, "b": 6.04, "c": 21.368}, "sites": [["Ba", "2a", 0, 0, 0], ["Pb", "4i", 0, 0, 0.2023], ["Pb", "4i", 0, 0, 0.3978], ["S", "2d", 0.5, 0, 0.5], ["S", "4j", 0.5, 0, 0.107], ["S", "4j", 0.5, 0, 0.3023]], "relaxed_in": "r²SCAN+rVV10", "starting_structure": "a calculated one from the Alexandria database"}, "values": {"r²SCAN_gap_without_the_coupling_eV": 1.34, "r²SCAN_gap_with_the_coupling_eV": 0.74, "valence_top_at": "zone-boundary point k = (0.5, 0.5, 0.5)", "conduction_bottom_at": "near k = (0, 0.45, 0.01)", "valence_spin_splitting_meV": 0, "valence_spin_splitting_coefficient_α_eV_Å": 0, "conduction_spin_splitting_meV": 0, "conduction_spin_splitting_coefficient_α_eV_Å": 0}, "ground_state": {"method": "r²SCAN+rVV10", "program": "dft", "energy_above_hull_meV_per_atom": 10, "magnetic_order": "none"}, "notes_on_the_results": {"notes": ["Without the coupling, neither edge is a threefold level that lies clear of the other bands, so no split-off energy is given."]}, "run_times": {"this_property": ["r²SCAN single point, 2 runs (10 atoms): 8 s (36 k-points) and 8 s (200 k-points) on 4 vCPUs.", "r²SCAN single point with band energies, 4 runs (10 atoms, 36 k-points): from 7 s (bands at 25 k-points) to 9 s (bands at 62 k-points) on 4 vCPUs (AMD EPYC), summing to 30 s.", "r²SCAN+SOC single point with band energies (10 atoms, 36 k-points, with a search for the band edges over many further k-points): 21 s on 16 vCPUs (Intel Xeon).", "Together these used 8.7 vCPU-minutes."]}}